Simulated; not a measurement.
{"formula": "Nd3Si2O8Cl", "space_group": "Pnma", "property": "electric field gradients and quadrupole couplings", "method": {"name": "r²SCAN", "program": "our DFT code", "known_error": "In our tests on 74 crystals, 83 quadrupole couplings of various elements lay typically 10% from the measured ones, and within 25% four times in five, though small ones can be far off."}, "notes": ["The gradients are for atoms at rest. Vzz is the tensor's principal value of largest size. A coupling is the size of eQVzz/h, for the isotope's tabulated quadrupole moment Q (Stone, IAEA, INDC(NDS)-0833, 2021). A site's number counts its element's sites in the structure's order.", "Any hyperfine field from the 4f moments of Nd is left out.", "The remaining notes are on the crystal's structure and ground state.", "Nd is calculated as trivalent, with its 4f electrons held in the core, so their moment and levels are left out. Its PAW file is pslibrary's, regenerated with an added f projector that was set by agreement with VASP.", "The gap in r²SCAN is usually too narrow, but the 4f levels that are left out, above all Pr's and Tb's, can really lie inside a wide gap, and make the real one narrower still."], "caution": "Some of these results are doubtful; see the notes after them.", "values": {"sites": {"Nd1": {"Vzz_1e21_V_per_m2": null}, "Nd2": {"Vzz_1e21_V_per_m2": null}, "Si": {"Vzz_1e21_V_per_m2": 2.46, "asymmetry": 0.89}, "O1": {"Vzz_1e21_V_per_m2": 5.06, "asymmetry": 0.3, "isotope": "17O", "quadrupole_coupling_size_MHz": 3.13, "highest_NQR_line_MHz": 0.925}, "O2": {"Vzz_1e21_V_per_m2": 3.35, "asymmetry": 0.32, "isotope": "17O", "quadrupole_coupling_size_MHz": 2.07, "highest_NQR_line_MHz": 0.61}, "O3": {"Vzz_1e21_V_per_m2": 4.13, "asymmetry": 0.65, "isotope": "17O", "quadrupole_coupling_size_MHz": 2.55, "highest_NQR_line_MHz": 0.716}, "O4": {"Vzz_1e21_V_per_m2": 4.4, "asymmetry": 0.54, "isotope": "17O", "quadrupole_coupling_size_MHz": 2.72, "highest_NQR_line_MHz": 0.776}, "Cl": {"Vzz_1e21_V_per_m2": -4.98, "asymmetry": 0.8, "Vzz_axis": "at 89° to its shortest bond (to Nd)", "isotope": "35Cl", "quadrupole_coupling_size_MHz": 9.83, "highest_NQR_line_MHz": 5.41}}}, "structure": {"cell": {"a": 7.132, "b": 18.228, "c": 6.329}, "sites": [["Nd", "4c", 0.1939, 0.25, 0.1182], ["Nd", "8d", 0.0232, 0.5912, 0.3739], ["Si", "8d", 0.0321, 0.6, 0.8785], ["O", "8d", 0.0172, 0.5313, 0.7178], ["O", "8d", 0.0448, 0.6736, 0.724], ["O", "8d", 0.152, 0.1185, 0.9726], ["O", "8d", 0.2022, 0.5954, 0.0465], ["Cl", "4c", 0.4425, 0.25, 0.7583]], "relaxed_in": "r²SCAN", "starting_structure": "a measured one from the Crystallography Open Database"}, "ground_state": {"method": "r²SCAN", "program": "our DFT code", "energy_above_hull_meV_per_atom": 0, "magnetic_order_without_4f_moments": "none"}, "notes_on_the_results": {"notes": ["In 10²¹ V/m², Vzz comes out as +24.9 (asymmetry 0.09) at Nd1 and +15.9 (asymmetry 0.67) at Nd2. That isn't given as a value, since the 4f electrons are frozen as a round shell, which leaves out their own gradient.", "By Löwdin's projections, Cl's p orbital along the axis of Vzz holds 1.90 electrons, and the two across it 1.79 each on average. These counts move charge from anions to cations, so they compare only between sites with like neighbours, and to about 0.03 electron. In our tests an imbalance of under 0.2 electron followed the gradient poorly.", "Where the asymmetry is near 1, Vzz's sign and axis say little."]}, "run_times": {"this_property": ["Our DFT code, r²SCAN single point with electric field gradients (56 atoms, 50 k-points): 27 s on 16 vCPUs (AMD EPYC).", "Our DFT code, r²SCAN single point (56 atoms, 50 k-points): 50 s on 16 vCPUs (AMD EPYC).", "Together these used 21 vCPU-minutes."]}}